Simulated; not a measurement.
{"formula": "TiTaPt6", "space_group": "P4/mmm", "property": "magnetocrystalline anisotropy and orbital moments", "method": {"name": "r²SCAN with spin–orbit coupling, in the projected form, by second variation, summed by tetrahedra", "program": "dft", "known_error": "On 20 ferromagnetic metals in our tests, given their measured structures and orders, it had the measured easy direction for 16 and the anisotropy constant within a factor of two for 10, but another order can reverse its sign. r²SCAN has no unique form for spins that can tilt. On 60 random magnets with small cells, in the DFT code but with smearing, older PAW data and coarser k-meshes, the spin–orbit part in its multicollinear form, which we trust less, differed from the projected form's by a median of 21%, and had the other sign for 6. In the projected form, second variation came within 10% of self-consistent runs for 56 of the 58 of those that had both."}, "notes": ["In the calculated order, spins are opposed in all of the Ti–Ti pairs at 3.95 Å and in none at 5.59 Å. The real crystal's pattern can be another.", "With so heavy an element, second variation can be a third off a self-consistent result.", "The anisotropy is for 0 K, and includes the dipolar energy. We haven't tested the orbital moments against measurements.", "The remaining notes are on the crystal's structure and ground state.", "r²SCAN can give a metal moments that are too large, or that the real one lacks, and can choose the wrong order."], "structure": {"cell": {"a": 3.951, "c": 7.884}, "sites": [["Ti", "1a", 0, 0, 0], ["Ta", "1b", 0, 0, 0.5], ["Pt", "1c", 0.5, 0.5, 0], ["Pt", "1d", 0.5, 0.5, 0.5], ["Pt", "4i", 0, 0.5, 0.2507]], "relaxed_in": "r²SCAN", "starting_structure": "a calculated one from the Alexandria database"}, "values": {"anisotropy_constant_MJ_per_m3": 0.054, "anisotropy_energy_meV_per_magnetic_atom": 0.042, "easy_axis": "c", "direction_is_clear_of_the_k_point_error": false, "orbital_moments_μB": {"spins along c": {"Ti": 0.021, "Ta": -0.038}, "spins along [110]": {"Ti": 0.026, "Ta": -0.042}}}, "ground_state": {"method": "r²SCAN", "program": "dft", "energy_above_hull_meV_per_atom": 82, "magnetic_order": "antiferromagnetic"}, "notes_on_the_results": {"notes": ["Spin–orbit coupling is added to the collinear state by second variation. In r²SCAN the spin moments within atomic spheres are Ti ±0.52, Ta ±0.14 μB.", "The easy axis comes out as c. Spins at right angles to it, along [110], cost 0.042 meV per magnetic atom more, so K = 0.054 MJ/m³, to within about 0.057 from the k-points and how they are summed. K is too near its error, so which direction is easier isn't settled.", "In meV per magnetic atom, the energy along [110] less that along c is made of −0.046 from spin–orbit coupling in second variation with smearing, +0.087 from removing the smearing and +0.000 from the dipolar fields between the atoms (without a sample's shape). Half the change in each element's spin–orbit energy is Ti +0.003, Ta +0.060, Pt −0.139. That splits what two elements cause together equally between them, and would add up to the first part if second order were exact. Here the shares add up to −0.076, which is far from it, so they are at best a rough guide to which element causes the anisotropy.", "Orbital moments are means over a site's atoms, projected on orthogonalised (Löwdin) atomic orbitals, in second variation, and positive where parallel to the atom's spin.", "The dipolar part is summed over the spin density of the run without spin–orbit coupling. It leaves out each atom's field on itself, taking an atom to be all the points that lie nearest to it.", "In its projected form, r²SCAN sees the spin density only along the direction that is being tested, so a tilt of the spins away from that direction has no exchange field.", "By the DFT code's own check, second variation's spin–orbit part may be off even in sign, through terms of higher order in the coupling or too coarse a k-mesh.", "The finest k-mesh has 6,615 points. The directions' energies are summed on it by tetrahedra, which have no smearing but converge more slowly with the k-mesh. The density, the spin and orbital moments and the elements' shares have a Gaussian smearing of 0.1 eV. The PAW data and the cutoff, of 627 eV, are the defaults of the DFT code."]}, "run_times": {"this_property": ["r²SCAN single point (16 atoms, 245 k-points, spin-polarised): 81 s on 8 vCPUs (Intel Xeon).", "NumPy and SciPy, dipolar sum over the spin density: 15 s on 8 vCPUs (Intel Xeon).", "r²SCAN single point with force-theorem magnetic anisotropy, continued from the converged state, 2 runs (16 atoms, 245 k-points, spin-polarised): 16 min (1,960-point k-mesh for the non-self-consistent bands) and 29 min (6,615-point k-mesh for the non-self-consistent bands) on 8 vCPUs (Intel Xeon).", "Together these used 6.3 vCPU-hours."]}}